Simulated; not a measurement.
{"fragment": "Ni(iPr-dad)2", "formula": "NiC16H32N4", "covered_by": "I*, 6 in the cell, or 3.9 a nm²", "abbreviations": {"iPr-dad": "1,4-diisopropyl-1,4-diazabutadiene, C8H16N2"}, "face": "NiSi(111)", "about": "Part of a network of reactions for the thermal atomic layer deposition of NiSi on itself. The slab was cut from the crystal at rev-vdW-DF2's lattice (a = 5.156, b = 3.364, c = 5.600 Å), and is 8.2 Å thick, with its lowest 57% of atoms held and Ni and Si outermost. In rev-vdW-DF2 it had the lowest surface energy, by only 1 to 3%, of 39 endings of 9 low-index faces that aren't polar, each in its smallest cell, at chemical potentials midway between those of the film's equilibria with its two neighbouring solids. In rev-vdW-DF2's tests of this slab with Cl, CO and an adatom, a finer k-mesh than the energies' moved an energy of adsorption by up to 0.01 eV (0.8%), a wider cell (where the site was the same) by 0.009 eV (0.7%), and more held layers by 0.03 eV (2.3%), where the percentages are of those energies' mean size.", "method": "Plane-wave PAW DFT in our DFT code. rev-vdW-DF2 made the structures and vibrations, from starts that learned potentials proposed, and r²SCAN+rVV10, optB88-vdW and RPBE are single points on those structures. optB88-vdW is close kin to rev-vdW-DF2, so their agreement shows little. RPBE has no dispersion, so it binds large fragments too weakly, to the slab and to each other. A star marks what is adsorbed. Energies are electronic, with no zero-point energy unless they say so. PET-MAD ran with D3 dispersion. The slab is Ni56Si64, with its lowest 68 atoms held, in a cell of 1.54 nm² by 30 Å, with a dipole correction. Its k-mesh is 2×2 shifted for structures and 3×3 shifted for energies, which are extrapolated from a Gaussian smearing of 0.2 eV. Each energy had a search for lower electronic states. rev-vdW-DF2's also tested for a magnet, and the other methods have spin only where it found one. In a bond or a structure the slab's atoms are marked (s) and the layer's (l), and z is from the slab's highest atom under the layer alone. Atoms count as bonded within 1.22 times the sum of their covalent radii plus 0.1 Å, and hollows of different stacking aren't told apart. Wavenumbers are with the slab held still, so by the reduced mass the stretch of a bond to one of its atoms is too low, by up to about half where that atom is much the lighter. The layer is held still too, so the stretch of a heavy atom's bond to one of its light atoms can be several times too low. The layer's copies are spectators, and whatever the equation names is added to them. Every structure has that same count, which stay whole on the slab but are arranged anew, and its energy is taken against the layer alone, as its own search arranged it, which needn't be the lowest way. What is added can squeeze the spectators into the rest of a small cell, which can cost more than on a wide face at this coverage. Only a metal atom that is added, bare or in a complex, may bond to spectators, and not if one of its ligands is their like. Any other bond to one counts as another species, and so as another step. Whether such a layer would form, or last at a process's temperature, isn't tested here.", "the_layer_alone_in_rev-vdW-DF2": {"copies_by_their_bonds": {"I to 1 Si": 4, "I to 1 Ni and 1 Si": 2}}, "known_errors": ["Against 9 binding energies of H, O and small molecules on Ru, Rh and Ir, derived from measurements, the mean absolute error was 0.33 eV (29% of the mean size) in rev-vdW-DF2, 0.49 (43%) in r²SCAN+rVV10, 0.33 (29%) in optB88-vdW and 0.29 (25%) in RPBE. In rev-vdW-DF2, all of them were too strong. RPBE's error is mostly that of NH₃ and two alkanes, which it binds too weakly or not at all. In rev-vdW-DF2, 7 differences between them of over 0.2 eV (0.61 on average) were 25% off, and 100% had the right sign. So rev-vdW-DF2 missed our pass mark (0.2 eV and 25%, with differences under 50% off and 85% right in sign). Trends between faces are barely tested. No measured case had a halogen, a precursor or a large ligand, or was on Mo or a compound.", "In all 26 whole reactions that were checked against tabulated enthalpies (of metal halides, carbonyls and RuO₄), all four methods put the way from the gaseous precursor to the film too far uphill, by a mean 1.6 to 1.9 eV a molecule (47% to 57% of the mean size). Their spread doesn't show this error, and how it's shared among the steps is unknown.", "That check is of clean faces. Among spectators only two values were checked, water's binding among O on Ru and CO's barrier to burning among O on Rh (with 0.44 of a layer, against the measured 0.5), and the mean absolute error was 0.18 eV (20% of the mean size) in rev-vdW-DF2, 0.33 (37%) in r²SCAN+rVV10, 0.18 (21%) in optB88-vdW and 0.27 (30%) in RPBE. These are too few for a pass.", "A lower arrangement may exist. A fragment that is no step's reactant has seldom had such a start.", "Of 161 random states and tops on covered faces, a search twice as long from another seed found one lower by over 0.1 eV for 29 (18%), by 1.12 eV at most, and only a higher one for 25. It found one for 1 of the 2 that had none.", "In 14 random cases with no spin in the narrower cells, VASP's r²SCAN+rVV10 gave the saddles' heights over their two ends within 0.008 eV of this program's on average (1.0% of their mean size), and 0.04 eV at worst."], "search": "The learned potential PET-MAD relaxed 56 starts, and then 32 changes to the lowest. The starts brought the free molecule down onto the layer or into a hole in it, or took its poses from the clean face, so a lower form may lie behind a barrier. Another learned potential relaxed the lowest again. DFT relaxed 4 of the proposed structures.", "reaction": "Ni(iPr-dad)2(g) → Ni(iPr-dad)2*", "its_energy_eV": {"covered": {"optB88-vdW": -1.56, "signs": "differ, but only by RPBE's"}, "clean": {"rev-vdW-DF2": -2.2, "r²SCAN+rVV10": -2.5, "optB88-vdW": -2.4, "RPBE": 0.35}}, "in_rev-vdW-DF2": {"bonded": "it lies clear of the slab", "bonded_on_the_clean_face": "Ni to 1 Si; N to 1 Si (×2); C to 1 Si", "bonds_to_the_slab_Å": "none, and the nearest contact is 3.07 Å", "own_bonds_Å": {"C2–C6": 1.53, "C6–C8": 1.53, "Ni1–N12": 1.89, "C6–N12": 1.48, "N12–C13": 1.33, "C13–C15": 1.41, "Ni1–N17": 1.88, "C15–N17": 1.33, "N17–C18": 1.47, "C18–C20": 1.53, "C18–C24": 1.53, "C28–C32": 1.53, "C32–C34": 1.53, "Ni1–N38": 1.89, "C32–N38": 1.47, "N38–C39": 1.33, "C39–C41": 1.41, "Ni1–N43": 1.9, "C41–N43": 1.33, "N43–C44": 1.48, "C44–C46": 1.53, "C44–C50": 1.52}, "bader_charge_e": 0.33, "bader_charges_e": {"Ni1": 0.88, "C2": 0.02, "C6": 0.34, "C8": 0.01, "N12": -1.05, "C13": 0.5, "C15": 0.5, "N17": -1.06, "C18": 0.35, "C20": 0.02, "C24": 0.03, "C28": 0.03, "C32": 0.35, "C34": 0.02, "N38": -1.06, "C39": 0.49, "C41": 0.5, "N43": -1.05, "C44": 0.32, "C46": 0.02, "C50": 0.02}, "work_function_eV": {"the_layer_alone": 4.93, "with_it": 3.8}, "wavenumbers_cm-1": "26 31 37 43 49 50 56 63 70 74 83 92 104 117 122 126 148 164 176 184 211 215 225 236 239 242 247 251 256 259 275 289 296 302 319 339 378 388 399 408 436 452 458 483 492 513 518 544 582 600 616 685 690 759 768 823 825 844 850 854 862 900 902 903 906 922 923 924 925 937 942 1008 1017 1061 1068 1090 1096 1103 1104 1112 1115 1123 1134 1149 1153 1157 1162 1225 1232 1262 1278 1291 1295 1297 1311 1325 1328 1342 1343 1345 1347 1361 1364 1364 1365 1371 1385 1414 1419 1423 1426 1430 1431 1432 1433 1435 1438 1440 1443 1447 1448 1452 1455 1456 1465 1489 1501 2853 2936 2937 2938 2939 2940 2940 2941 2943 2970 2989 2994 3003 3004 3005 3006 3007 3010 3012 3013 3014 3015 3016 3018 3018 3020 3023 3035 3056 3075 3080 3098", "to_the_nearest_spectators_Å": ["H10–I(l) 3.07", "H9–I(l) 3.21", "H52–I(l) 3.26"], "structure_Å": "Ni1 0.00 0.00 5.36; C2 0.73 -4.06 5.60; H3 1.50 -4.74 5.22; H4 -0.20 -4.63 5.70; H5 1.03 -3.71 6.60; C6 0.55 -2.89 4.61; H7 1.53 -2.41 4.47; C8 0.07 -3.40 3.25; H9 -0.86 -3.98 3.35; H10 0.83 -4.05 2.80; H11 -0.13 -2.56 2.57; N12 -0.35 -1.84 5.13; C13 -1.60 -2.18 5.41; H14 -1.97 -3.20 5.31; C15 -2.42 -1.12 5.85; H16 -3.47 -1.25 6.12; N17 -1.79 0.05 5.92; C18 -2.44 1.23 6.51; H19 -2.07 2.09 5.95; C20 -3.97 1.22 6.42; H21 -4.31 1.04 5.39; H22 -4.35 2.20 6.73; H23 -4.42 0.47 7.09; C24 -1.95 1.39 7.96; H25 -2.35 2.31 8.40; H26 -2.29 0.53 8.57; H27 -0.86 1.43 7.99; C28 2.87 -0.46 8.04; H29 3.52 0.43 8.06; H30 1.93 -0.21 8.54; H31 3.37 -1.26 8.59; C32 2.60 -0.90 6.59; H33 1.97 -1.79 6.63; C34 3.90 -1.25 5.85; H35 3.69 -1.53 4.80; H36 4.61 -0.41 5.84; H37 4.39 -2.11 6.34; N38 1.81 0.12 5.88; C39 2.37 1.29 5.59; H40 3.41 1.52 5.84; C41 1.54 2.18 4.90; H42 1.89 3.14 4.51; N43 0.32 1.72 4.63; C44 -0.48 2.49 3.66; H45 0.20 2.67 2.80; C46 -0.90 3.87 4.18; H47 -1.34 4.46 3.36; H48 -0.04 4.43 4.57; H49 -1.65 3.79 4.98; C50 -1.66 1.69 3.13; H51 -2.46 1.57 3.87; H52 -2.09 2.20 2.25; H53 -1.34 0.68 2.81; I(l) 3.68 -5.12 2.42; I(l) -3.81 -3.31 2.27; I(l) -4.46 4.43 2.38"}, "notes": ["Ni(iPr-dad)2* is bound differently on the clean face (Ni to 1 Si; N to 1 Si (×2); C to 1 Si), so the two faces' values are of unlike states."], "run_times": ["a search for a fragment's layers with the learned potential PET-MAD (136 atoms): 3,030 s on 16 vCPUs (AMD EPYC).", "anneals by molecular dynamics, and relaxations with a learned potential, and not DFT (126 atoms): 107 s on one shared H100.", "relaxations with a learned potential, and not DFT, 2 runs (126 to 179 atoms): 1 to 2 s each on one shared H100.", "rev-vdW-DF2 relaxation of a slab in our DFT code, 8 runs (126 to 179 atoms): 106 to 3,995 s each on 16 vCPUs (AMD EPYC, Intel Xeon).", "rev-vdW-DF2 single point on a slab in our DFT code, with a search for lower electronic states, 4 runs (126 to 179 atoms): 74 to 6,188 s each on 16 vCPUs (AMD EPYC, Intel Xeon).", "a search for a fragment's poses with the learned potential PET-MAD (173 atoms): 2,710 s on 16 vCPUs (Intel Xeon).", "a search for a fragment's poses among spectators with the learned potential PET-MAD (179 atoms): 1,363 s on 16 vCPUs (Intel Xeon).", "r²SCAN+rVV10 single point on a slab in our DFT code, with a search for lower electronic states, 2 runs (126 to 179 atoms): 437 to 509 s each on 16 vCPUs (AMD EPYC, Intel Xeon).", "optB88-vdW single point on a slab in our DFT code, with a search for lower electronic states, 2 runs (126 to 179 atoms): 275 to 446 s each on 16 vCPUs (Intel Xeon).", "RPBE single point on a slab in our DFT code, with a search for lower electronic states, 2 runs (126 to 179 atoms): 74 to 105 s each on 16 vCPUs (AMD EPYC).", "a run of our DFT code that needed more memory (179 atoms): 1,016 s on 16 vCPUs (Intel Xeon).", "rev-vdW-DF2 single point on a slab in our DFT code, with a search for lower electronic states (179 atoms): 470 s on 32 vCPUs (Intel Xeon).", "rev-vdW-DF2 force constants of an adsorbate by finite differences in our DFT code, 9 runs (179 atoms): 1,089 to 3,925 s each on 16 vCPUs (AMD EPYC, Intel Xeon)."]}